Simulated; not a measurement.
{"formula": "ScPdCuGa", "space_group": "F-43m", "property": "plasma frequency and Fermi velocity", "method": {"name": "r²SCAN", "program": "The DFT code and BoltzTraP2 26.3.1", "known_error": "In our tests on 28 metals, its plasma frequencies missed the measured ones by 13% in the median and were mostly too high, most of all in the magnets Fe and FeSn, at 1.7 and 2.6 times the measured."}, "notes": ["BoltzTraP2 interpolated the bands from 120 irreducible k-points. The sums over the Fermi surface are at 300 K, without spin–orbit coupling. The plasma frequency is Drude's, unscreened. All electrons are taken to have one mean free path λ, which isn't calculated. Correlations that make electrons heavier are left out."], "structure": {"cell": {"a": 6.254}, "sites": [["Sc", "4a", 0, 0, 0], ["Pd", "4c", 0.25, 0.25, 0.25], ["Cu", "4d", 0.75, 0.75, 0.75], ["Ga", "4b", 0.5, 0.5, 0.5]], "relaxed_in": "r²SCAN", "starting_structure": "a calculated one from the Open Quantum Materials Database"}, "values": {"plasma_frequency_eV": 5.13, "rms_fermi_velocity_1e5_m_per_s": 5.63, "resistivity_times_mean_free_path_1e-16_ohm_m2": 11.0}, "ground_state": {"method": "r²SCAN", "program": "dft", "energy_above_hull_meV_per_atom": 53, "magnetic_order": "none"}, "notes_on_the_results": {"notes": ["On their own k-mesh, these sums have 0.49 states per eV and atom at the Fermi level."]}, "run_times": {"this_property": ["r²SCAN single point with band energies, 3 runs (4 atoms, 9×9×9 k-mesh): from 7 s (bands at 56 k-points) to 16 s (bands at 320 k-points) on 4 vCPUs (AMD EPYC), summing to 32 s.", "BoltzTraP2, band interpolation and Boltzmann transport, 2 runs (4 atoms, 4 bands): 11 s (56 irreducible k-points) and 11 s (120 irreducible k-points) on 4 vCPUs (AMD EPYC).", "Together these used 3.6 vCPU-minutes."]}}